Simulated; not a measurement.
{"property": "core-level binding energies and their shifts (XPS)", "surface": "bare TiN(100)", "species": "What this step leaves on the surface.", "step": "Dissociative adsorption, on bare TiN(100): W(NtBu)₂(NMe₂)₂ dissociates at its bond to NMe₂", "equation": "W(NtBu)₂(NMe₂)₂ → W(NtBu)₂(NMe₂)* + NMe₂*", "notation": "A star marks what is bound to the surface. NtBu is tert-butylimido and NMe₂ is dimethylamido.", "molecules": ["W(NtBu)₂(NMe₂)₂, bis(tert-butylimido)bis(dimethylamido)tungsten (BTBMW)"], "structure_from": "r²SCAN+rVV10 in our DFT code relaxed it, after a search with a learned potential. In that functional the step's energy is -3.46 eV, where a negative one is downhill. That doesn't show that the step occurs, and the product may have lower forms.", "series": ["Core levels after a step on several surfaces: W(NtBu)₂(NMe₂)₂ dissociates at its bond to NMe₂, changing the surface"], "slab": "The slab was cut from the bulk crystal, with 4 atomic layers. The lowest 2 are held at the bulk's places. Here its cell has 52 Ti, 56 N, W, 12 C and 30 H in all, on 1.16 nm², which makes 0.86 of the added species per nm².", "definition": "A binding energy is the energy that takes one electron out of that atom's core shell, with the other electrons relaxed and the nuclei held, as in the main line of an X-ray photoelectron spectrum (XPS). It counts from the Fermi level. For a shift from a gas, the clean face's work function is added. A shift is this line less the other, so that a positive one is a higher binding energy. Its initial-state part is the change in the depth of the shell's Kohn–Sham level without a hole, and its final-state part is the rest, which is negative where the hole is better screened. Satellites, multiplets and vibrations are left out.", "method": "Plane-wave PAW DFT in VASP 6.6.1, in r²SCAN, RPBE and PBEsol, all on that one structure, with a cutoff of 450 eV, real-space projectors, Gaussian smearing of 0.15 eV, a Γ-centred 3×3 mesh, and the Coulomb kernel cut off across the vacuum. The PAW files are Ti_sv, N_GW, W_sv_GW, C and H. Each energy is the difference of two self-consistent total energies, with and without the hole (ΔSCF). The hole is spherical and has no spin, and the rest of the core is frozen. The runs have no spin. The electron goes to the Fermi level. Our own classical correction, for a charge and its mirror image with the calculated dipole, takes out the repulsion of the hole's periodic images. Charges are Bader's, from critic2, and count the hole's own. They're only a rough guide to a shift, since a hole makes its atom's basin swell, and the border between two atoms of one element moves easily. So a species' gain of Bader electrons overstates what the hole draws from the slab, most of all where its atom is bonded to the surface. A bond here is a distance within about 0.4 Å of the sum of two covalent radii.", "scale": "The calculation gives only differences, so each functional is made to match one measured line of each element, which no shift depends on: W 4f7/2 at 31.4 eV from the Fermi level in tungsten (as given by the X-Ray Data Booklet); N 1s at 405.52 eV in NH3 gas (as given by Jana and Herbert, 2023); C 1s at 290.84 eV in CH4 gas (as given by Wang and Chong, 2025); Ti 2p3/2 at 453.8 eV from the Fermi level in titanium (as given by the X-Ray Data Booklet).", "known_errors": "Our lab check was on faces of metals, clean and with atoms or small molecules. r²SCAN missed 19 measured shifts of the substrate's own top atoms by 0.07 eV on average, or 20% of their mean size (RPBE by 0.06 eV and PBEsol by 0.06 eV), and by 0.1 at most, and had the right sign in 15 of the 15 of 0.2 eV or more. It missed 34 binding energies by 0.20 eV on average, or 0.05% (RPBE by 0.26 eV and PBEsol by 0.27 eV), and by 0.7 at most. In a change of those from one species or surface to another it missed by 0.29 eV, or 23% of the changes' mean size. That met our own marks. It had no case like this one, with such a species on this sort of substrate, so these values' errors may be larger. A transition metal's own line in a compound is less sure: r²SCAN missed 6 measured shifts of Ti, Cr, Fe and Co between gases by 0.45 eV on average, or 18% (HSE06 by 0.30 eV). The scale of W and Ti is set in a metallic crystal, and carries over to other materials less well. On such scales r²SCAN's binding energies of gases were off from measurements by -0.1 to +0.1 eV for Sn, -1.2 to -0.3 eV for Ti, -1.1 to -0.3 eV for Cr, +0.3 to +0.4 eV for Fe and +0.2 to +0.9 eV for Co (at most 0.3%), and no other element was tested. A distance between such a line and another element's has that error too, and shifts between like compounds should be surer. On the molecules by which we chose the PAW files, r²SCAN's shifts differed on average from those of all-electron PySCF, whose whole core relaxes, by 0.07 eV for W (1%; 4 molecules; 0.03 eV in the final-state part alone), 0.04 eV for N (1%; 8 molecules; 0.02 eV in the final-state part alone), 0.05 eV for C (1%; 10 molecules; 0.03 eV in the final-state part alone) and 0.09 eV for Ti (3%; 3 molecules; 0.10 eV in the final-state part alone). In tests on Al, Cu or Ru, a line moved by 0.02 eV on average and 0.07 at most with the holes twice as far apart, at the same coverage (6 holes, in PBEsol); by 0.01 eV on average and 0.02 at most with a finer k-mesh (6 holes, in PBEsol); by 0.04 eV on average and 0.14 at most with a cutoff of 600 eV and exact projectors (6 holes, in r²SCAN). At the top of a tall species the holes' distance moved one by 0.11 eV. No thicker slab of a metal was tested. No shift of a surface species from a free molecule was checked against measurements, and such a one also has the error of the face's vacuum level. The lines are for this coverage, and include the field of the species in the other cells. In three PBEsol tests outside metals, a quarter of the coverage moved a line by 0.14 to 0.37 eV, or 14 to 27% of the species' change to the vacuum level. A line also depends on its structure: bonds 0.02 Å shorter moved one molecule's Hf 4f by 0.22 eV.", "not_calculated": "The lines of 1 further sort of atom in or beside the species.", "substrate": {"about": "Its own lines are of a hole in a supercell of 128 atoms of the bulk crystal, at the slab's calculated lattice. The scales' crystals have lattices of their own, so even a pure metal's line can differ a little from the one that sets its scale.", "binding_energy_eV": {"Ti 2p3/2": {"r²SCAN": 454.73, "RPBE": 454.75, "PBEsol": 454.76}, "N 1s": {"r²SCAN": 397.22, "RPBE": 397.22, "PBEsol": 397.43}}, "clean_face's_work_function_eV": {"r²SCAN": 2.71, "RPBE": 2.63, "PBEsol": 2.91}, "work_function_with_the_species_in_r²SCAN_eV": 2.8}, "lines": [{"line": "W 4f7/2", "atom": "W1", "which_is": "W in C10H24N3W, bonded to 3 N, and to N of the surface", "atoms_like_it_with_itself": 1, "bond_lengths_ang": {"N": [1.78, 1.87, 2.15], "surface N": [2.07]}, "height_over_the_clean_face's_outermost_heavy_atom_ang": 2.1, "binding_energy_eV": {"r²SCAN": 32.51, "RPBE": 32.42, "PBEsol": 32.39}, "shifts": [{"from": "free W(NtBu)2(NMe2)2's W bonded to 4 N", "eV": {"r²SCAN": -2.92, "RPBE": -2.81, "PBEsol": -2.57}, "initial-state_part_in_r²SCAN_eV": -0.36, "final-state_part_in_r²SCAN_eV": -2.56}], "in_r²SCAN": {"bader_charge_without_and_with_the_hole_e": [1.83, 1.42], "species'_gain_of_bader_electrons_with_the_hole": 1.09, "correction_for_the_hole's_images_already_included_eV": 0.0}}, {"line": "N 1s", "atom": "N2", "which_is": "N in C2H6N, bonded to 2 C, and to Ti of the surface", "atoms_like_it_with_itself": 1, "bond_lengths_ang": {"C": [1.44, 1.44], "surface Ti": [1.97]}, "height_over_the_clean_face's_outermost_heavy_atom_ang": 2.1, "binding_energy_eV": {"r²SCAN": 397.86, "RPBE": 397.84, "PBEsol": 397.96}, "shifts": [{"from": "the substrate's own line", "eV": {"r²SCAN": 0.64, "RPBE": 0.62, "PBEsol": 0.53}, "initial-state_part_in_r²SCAN_eV": -0.36, "final-state_part_in_r²SCAN_eV": 1.0}, {"from": "free W(NtBu)2(NMe2)2's N bonded to 2 C and W", "eV": {"r²SCAN": -2.76, "RPBE": -2.8, "PBEsol": -2.63}, "initial-state_part_in_r²SCAN_eV": -0.92, "final-state_part_in_r²SCAN_eV": -1.84}], "in_r²SCAN": {"bader_charge_without_and_with_the_hole_e": [-1.24, -1.2], "species'_gain_of_bader_electrons_with_the_hole": 0.61, "correction_for_the_hole's_images_already_included_eV": -0.02}}, {"line": "C 1s", "atom": "C3", "which_is": "C in C2H6N, bonded to 3 H and N", "atoms_like_it_with_itself": 2, "bond_lengths_ang": {"H": [1.09, 1.1, 1.11], "N": [1.44]}, "height_over_the_clean_face's_outermost_heavy_atom_ang": 3.0, "doubt": "With a hole in every cell the work function is under 2 eV, so the species probably draws too many electrons. In one such test, putting the holes twice as far apart cut those by 30%, and the line by 0.11 eV.", "binding_energy_eV": {"r²SCAN": 285.89, "RPBE": 285.84, "PBEsol": 285.75}, "shifts": [{"from": "free W(NtBu)2(NMe2)2's C bonded to 3 H and N", "eV": {"r²SCAN": -2.27, "RPBE": -2.32, "PBEsol": -2.18}, "initial-state_part_in_r²SCAN_eV": -0.38, "final-state_part_in_r²SCAN_eV": -1.89}], "in_r²SCAN": {"bader_charge_without_and_with_the_hole_e": [0.35, -0.76], "species'_gain_of_bader_electrons_with_the_hole": 0.62, "range_of_the_like_atoms'_initial-state_shifts_from_this_one_eV": [0.0, 0.25], "correction_for_the_hole's_images_already_included_eV": -0.03}}, {"line": "N 1s", "atom": "N4", "which_is": "N in C10H24N3W, bonded to 2 C and W, and to Ti of the surface", "atoms_like_it_with_itself": 1, "bond_lengths_ang": {"C": [1.47, 1.47], "W": [2.15], "surface Ti": [2.16]}, "height_over_the_clean_face's_outermost_heavy_atom_ang": 2.2, "binding_energy_eV": {"r²SCAN": 399.22, "RPBE": 399.23, "PBEsol": 399.33}, "shifts": [{"from": "the substrate's own line", "eV": {"r²SCAN": 2.0, "RPBE": 2.01, "PBEsol": 1.9}, "initial-state_part_in_r²SCAN_eV": 1.06, "final-state_part_in_r²SCAN_eV": 0.94}, {"from": "free W(NtBu)2(NMe2)2's N bonded to 2 C and W", "eV": {"r²SCAN": -1.4, "RPBE": -1.41, "PBEsol": -1.26}, "initial-state_part_in_r²SCAN_eV": 0.5, "final-state_part_in_r²SCAN_eV": -1.9}], "in_r²SCAN": {"bader_charge_without_and_with_the_hole_e": [-1.25, -1.21], "species'_gain_of_bader_electrons_with_the_hole": 0.72, "correction_for_the_hole's_images_already_included_eV": -0.01}}, {"line": "N 1s", "atom": "N5", "which_is": "N in C10H24N3W, bonded to C and W, and to Ti of the surface", "atoms_like_it_with_itself": 1, "bond_lengths_ang": {"C": [1.47], "W": [1.87], "surface Ti": [2.16]}, "height_over_the_clean_face's_outermost_heavy_atom_ang": 2.2, "binding_energy_eV": {"r²SCAN": 397.47, "RPBE": 397.48, "PBEsol": 397.67}, "shifts": [{"from": "the substrate's own line", "eV": {"r²SCAN": 0.25, "RPBE": 0.26, "PBEsol": 0.23}, "initial-state_part_in_r²SCAN_eV": 0.12, "final-state_part_in_r²SCAN_eV": 0.13}, {"from": "free W(NtBu)2(NMe2)2's N bonded to C and W", "eV": {"r²SCAN": -1.88, "RPBE": -1.87, "PBEsol": -1.7}, "initial-state_part_in_r²SCAN_eV": 0.24, "final-state_part_in_r²SCAN_eV": -2.12}], "in_r²SCAN": {"bader_charge_without_and_with_the_hole_e": [-1.27, -1.21], "species'_gain_of_bader_electrons_with_the_hole": 0.86, "correction_for_the_hole's_images_already_included_eV": -0.01}}, {"line": "N 1s", "atom": "N6", "which_is": "N in C10H24N3W, bonded to C and W", "atoms_like_it_with_itself": 1, "bond_lengths_ang": {"C": [1.44], "W": [1.78]}, "height_over_the_clean_face's_outermost_heavy_atom_ang": 3.3, "binding_energy_eV": {"r²SCAN": 397.42, "RPBE": 397.42, "PBEsol": 397.6}, "shifts": [{"from": "the substrate's own line", "eV": {"r²SCAN": 0.2, "RPBE": 0.2, "PBEsol": 0.17}, "initial-state_part_in_r²SCAN_eV": -0.07, "final-state_part_in_r²SCAN_eV": 0.27}, {"from": "free W(NtBu)2(NMe2)2's N bonded to C and W", "eV": {"r²SCAN": -1.93, "RPBE": -1.93, "PBEsol": -1.77}, "initial-state_part_in_r²SCAN_eV": 0.05, "final-state_part_in_r²SCAN_eV": -1.98}], "in_r²SCAN": {"bader_charge_without_and_with_the_hole_e": [-1.25, -1.18], "species'_gain_of_bader_electrons_with_the_hole": 0.85, "correction_for_the_hole's_images_already_included_eV": -0.02}}, {"line": "C 1s", "atom": "C7", "which_is": "C in C10H24N3W, bonded to N and 3 C", "atoms_like_it_with_itself": 2, "bond_lengths_ang": {"N": [1.44], "C": [1.53, 1.53, 1.53]}, "height_over_the_clean_face's_outermost_heavy_atom_ang": 4.1, "doubt": "With a hole in every cell the work function is under 2 eV, so the species probably draws too many electrons. In one such test, putting the holes twice as far apart cut those by 30%, and the line by 0.11 eV. The hole draws much of an electron from the slab, although it lies over 4 Å above the surface. That state may be weak in a spectrum, whose main line would then lie higher.", "binding_energy_eV": {"r²SCAN": 286.78, "RPBE": 286.77, "PBEsol": 286.8}, "shifts": [{"from": "free W(NtBu)2(NMe2)2's C bonded to N and 3 C", "eV": {"r²SCAN": -1.5, "RPBE": -1.52, "PBEsol": -1.4}, "initial-state_part_in_r²SCAN_eV": -0.06, "final-state_part_in_r²SCAN_eV": -1.44}], "in_r²SCAN": {"bader_charge_without_and_with_the_hole_e": [0.48, -0.64], "species'_gain_of_bader_electrons_with_the_hole": 0.73, "range_of_the_like_atoms'_initial-state_shifts_from_this_one_eV": [0.0, 0.07], "correction_for_the_hole's_images_already_included_eV": -0.1}}, {"line": "C 1s", "atom": "C8", "which_is": "C in C10H24N3W, bonded to 3 H and C", "atoms_like_it_with_itself": 6, "bond_lengths_ang": {"H": [1.09, 1.09, 1.09], "C": [1.53]}, "height_over_the_clean_face's_outermost_heavy_atom_ang": 3.5, "doubt": "With a hole in every cell the work function is under 2 eV, so the species probably draws too many electrons. In one such test, putting the holes twice as far apart cut those by 30%, and the line by 0.11 eV.", "binding_energy_eV": {"r²SCAN": 285.52, "RPBE": 285.53, "PBEsol": 285.42}, "shifts": [{"from": "free W(NtBu)2(NMe2)2's C bonded to 3 H and C", "eV": {"r²SCAN": -1.63, "RPBE": -1.67, "PBEsol": -1.57}, "initial-state_part_in_r²SCAN_eV": -0.06, "final-state_part_in_r²SCAN_eV": -1.57}], "in_r²SCAN": {"bader_charge_without_and_with_the_hole_e": [0.05, -1.11], "species'_gain_of_bader_electrons_with_the_hole": 0.64, "range_of_the_like_atoms'_initial-state_shifts_from_this_one_eV": [-0.1, 0.14], "correction_for_the_hole's_images_already_included_eV": -0.07}}, {"line": "Ti 2p3/2", "atom": "Ti9", "which_is": "surface Ti bonded to 5 N, and to N of the species", "atoms_like_it_with_itself": 3, "bond_lengths_ang": {"N": [2.09, 2.11, 2.14, 2.15, 2.15], "species N": [2.16]}, "height_over_the_clean_face's_outermost_heavy_atom_ang": 0.0, "binding_energy_eV": {"r²SCAN": 454.97, "RPBE": 454.94, "PBEsol": 454.93}, "shifts": [{"from": "the substrate's own line", "eV": {"r²SCAN": 0.24, "RPBE": 0.18, "PBEsol": 0.17}, "initial-state_part_in_r²SCAN_eV": 0.28, "final-state_part_in_r²SCAN_eV": -0.04}], "in_r²SCAN": {"bader_charge_without_and_with_the_hole_e": [1.87, 1.5], "range_of_the_like_atoms'_initial-state_shifts_from_this_one_eV": [-0.13, 0.17], "correction_for_the_hole's_images_already_included_eV": 0.0}}, {"line": "N 1s", "atom": "N10", "which_is": "surface N bonded to 5 Ti, and to W of the species", "atoms_like_it_with_itself": 1, "bond_lengths_ang": {"Ti": [2.03, 2.14, 2.16, 2.19, 2.21], "species W": [2.07]}, "height_over_the_clean_face's_outermost_heavy_atom_ang": 0.0, "binding_energy_eV": {"r²SCAN": 397.72, "RPBE": 397.72, "PBEsol": 397.92}, "shifts": [{"from": "the substrate's own line", "eV": {"r²SCAN": 0.5, "RPBE": 0.5, "PBEsol": 0.49}, "initial-state_part_in_r²SCAN_eV": 0.49, "final-state_part_in_r²SCAN_eV": 0.01}], "in_r²SCAN": {"bader_charge_without_and_with_the_hole_e": [-1.81, -1.51], "correction_for_the_hole's_images_already_included_eV": 0.0}}], "agreement_of_the_functionals": {"shifts_whose_sign_they_agree_on": 14, "shifts_whose_sign_they_disagree_on": 0, "their_mean_span": "0.12 eV, or 9% of the shifts' mean size"}, "clean_face's_top_atoms'_binding_energies_in_r²SCAN_eV": ["N bonded to 5 Ti, 0.0 Å deep: 396.83", "Ti bonded to 5 N, 0.2 Å deep: 454.80", "N bonded to 6 Ti, 2.2 Å deep: 397.44", "Ti bonded to 6 N, 2.2 Å deep: 454.55"], "structure": {"about": "In Å, with z along the outward normal. The atoms with lines are numbered, and the rest of the species and the slab's nearest atoms follow.", "cell_ang": [[10.77, 0.0, 0.0], [0.0, 10.77, 0.0], [0.0, 0.0, 23.0]], "atoms": ["W1 0.00 0.00 0.00", "N2 -3.96 -2.87 0.05", "C3 -3.83 -1.73 0.92", "N4 2.03 0.69 0.09", "N5 0.24 -1.85 0.13", "N6 -0.91 0.87 1.25", "C7 -1.72 1.76 2.04", "C8 -3.14 1.83 1.48", "Ti9 2.11 0.61 -2.06", "N10 0.02 0.15 -2.07", "C -1.76 1.24 3.48", "C -1.10 3.16 2.00", "H -3.64 0.87 1.54", "H -3.11 2.14 0.43", "H -3.73 2.56 2.04", "H -0.74 1.17 3.89", "H -2.34 1.91 4.12", "H -2.21 0.25 3.52", "H -1.07 3.53 0.97", "H -0.08 3.14 2.40", "H -1.69 3.86 2.60", "C -0.89 -3.96 0.76", "C 0.14 -2.89 1.15", "C -0.27 -2.28 2.50", "C 1.51 -3.56 1.31", "H -1.83 -3.52 0.44", "H -0.47 -4.61 -0.01", "H -1.09 -4.61 1.62", "H 0.44 -1.50 2.79", "H -1.26 -1.82 2.42", "H -0.29 -3.05 3.27", "H 1.85 -3.96 0.35", "H 1.45 -4.39 2.01", "H 2.26 -2.85 1.68", "C -4.73 -3.92 0.67", "H -3.51 -2.04 1.93", "H -3.09 -1.03 0.54", "H -4.78 -1.18 1.04", "H -4.40 -4.10 1.71", "H -4.61 -4.87 0.14", "H -5.81 -3.68 0.72", "C 2.19 1.99 0.74", "C 2.96 -0.23 0.77", "H 1.47 2.71 0.35", "H 3.21 2.38 0.57", "H 2.05 1.90 1.83", "H 2.92 -1.21 0.31", "H 2.72 -0.33 1.84", "H 3.98 0.17 0.69", "Ti -3.75 -2.76 -1.91", "Ti 0.01 0.13 -4.10", "N 4.15 1.00 -2.10", "N 1.65 2.67 -2.12", "N 2.07 0.57 -4.21", "N 2.49 -1.51 -2.10", "Ti 0.42 -1.97 -2.03", "Ti -2.13 -0.26 -2.13", "Ti -0.45 2.31 -2.20", "Ti -1.26 -4.41 -2.21", "Ti 5.37 5.55 -2.23", "N 0.83 -4.02 -2.11", "N 7.44 5.95 -2.11", "N -2.51 1.83 -2.10", "N -0.84 4.30 -2.06", "Ti 2.89 -3.58 -2.24", "N -1.69 -2.34 -2.14", "N -4.15 -0.66 -2.07", "N 4.94 -3.16 -2.14", "Ti 3.73 3.08 -2.24", "Ti 1.65 2.61 -4.24", "Ti 4.56 -1.09 -2.24", "Ti 4.13 0.99 -4.24", "N -0.42 2.22 -4.20"]}, "run_times": ["the ground state of a slab in VASP, in PBEsol and then RPBE and then r²SCAN (151 atoms): 4,817 s on 16 vCPUs (AMD EPYC).", "a core hole of a slab in VASP, in PBEsol and then RPBE and then r²SCAN, 10 runs (151 atoms): 2,793 to 7,053 s each on 16 vCPUs (AMD EPYC, Intel Xeon)."]}